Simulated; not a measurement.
{"series": "insertion in a surface bond, as the crystal changes (reaction: SiCl₂(g) + H* → SiHCl₂*; face: (001)-2×1; cover of the other sites: H; strain: that of growth on Si; at a surface Si atom)", "what_changes": "the crystal", "about": "These values are gathered from the members' own records, and the series may have further members that aren't given here. A pair of members is compared in the methods that have both. The methods disagree on it if two put it in opposite orders, each by more than any stated margin, and it's otherwise too close to tell if one is within that margin. Signs are counted likewise. A percentage is null where the mean size is within the margin. Agreement between methods doesn't show that they're right.", "quantities": [{"quantity": "the barrier from the lowest earlier minimum on the surface to the saddle, in eV", "methods_and_checks": ["Plane-wave PAW DFT on slabs in the DFT code, with no zero-point terms. A learned potential proposed the structures, r²SCAN+rVV10 converged them, and any other method is a single point on those. This sort of step hasn't been checked against measurements. Where 17 of our saddles' energies from the gas were set against experiments, mostly for small molecules on silicon and metals, r²SCAN+rVV10 was off by 0.38 eV on average (70% of their mean size), and too low in 16. On the same structures the error was 0.30 eV (55%) in rev-vdW-DF2, 0.28 eV (51%) in RPBE. RPBE has no dispersion term, so can put a state that dispersion binds, as it does a large adsorbed molecule, far too high. The methods' agreement is therefore also counted without it."], "members": [{"member": "Si", "r²SCAN+rVV10": 0.56, "HSE06-D3(BJ)": 0.74, "rev-vdW-DF2": 0.65, "RPBE": 0.47, "ωB97M-V": 0.81}, {"member": "Si₀.₅Ge₀.₅", "r²SCAN+rVV10": 0.59, "HSE06-D3(BJ)": 0.78, "rev-vdW-DF2": 0.67, "RPBE": 0.45, "ωB97M-V": 0.86}, {"member": "Si₀.₇₅Ge₀.₂₅", "r²SCAN+rVV10": 0.57, "HSE06-D3(BJ)": 0.76, "rev-vdW-DF2": 0.66, "RPBE": 0.44, "ωB97M-V": 0.84}], "agreement": {"margin": 0.03, "all methods but RPBE": {"on_each_member's_sign": {"agree": 3, "disagree": 0}, "on_each_pair's_order": {"agree": 0, "disagree": 0, "too_close_to_tell": 3}}, "all methods": {"on_each_member's_sign": {"agree": 3, "disagree": 0}, "on_each_pair's_order": {"agree": 0, "disagree": 0, "too_close_to_tell": 3}}, "HSE06-D3(BJ) against r²SCAN+rVV10": {"on_each_member's_sign": {"agree": 3, "disagree": 0}, "on_each_pair's_order": {"agree": 0, "disagree": 0, "too_close_to_tell": 3}, "mean_difference": 0.187, "mean_absolute_difference_as_percent_of_the_mean_size": 32.6, "mean_absolute_difference_in_changes_between_members_as_percent_of_their_mean_size": null}, "rev-vdW-DF2 against r²SCAN+rVV10": {"on_each_member's_sign": {"agree": 3, "disagree": 0}, "on_each_pair's_order": {"agree": 0, "disagree": 0, "too_close_to_tell": 3}, "mean_difference": 0.0867, "mean_absolute_difference_as_percent_of_the_mean_size": 15.1, "mean_absolute_difference_in_changes_between_members_as_percent_of_their_mean_size": null}, "ωB97M-V against r²SCAN+rVV10": {"on_each_member's_sign": {"agree": 3, "disagree": 0}, "on_each_pair's_order": {"agree": 0, "disagree": 0, "too_close_to_tell": 3}, "mean_difference": 0.263, "mean_absolute_difference_as_percent_of_the_mean_size": 45.9, "mean_absolute_difference_in_changes_between_members_as_percent_of_their_mean_size": null}, "RPBE against r²SCAN+rVV10": {"on_each_member's_sign": {"agree": 3, "disagree": 0}, "on_each_pair's_order": {"agree": 0, "disagree": 0, "too_close_to_tell": 3}, "mean_difference": -0.12, "mean_absolute_difference_as_percent_of_the_mean_size": 20.9, "mean_absolute_difference_in_changes_between_members_as_percent_of_their_mean_size": null}}}, {"quantity": "the largest rise on the whole way from the reactants to the products, any desorption included, in eV", "methods_and_checks": ["Plane-wave PAW DFT on slabs in the DFT code, with no zero-point terms. A learned potential proposed the structures, r²SCAN+rVV10 converged them, and any other method is a single point on those. This sort of step hasn't been checked against measurements. Where 17 of our saddles' energies from the gas were set against experiments, mostly for small molecules on silicon and metals, r²SCAN+rVV10 was off by 0.38 eV on average (70% of their mean size), and too low in 16. On the same structures the error was 0.30 eV (55%) in rev-vdW-DF2, 0.28 eV (51%) in RPBE. RPBE has no dispersion term, so can put a state that dispersion binds, as it does a large adsorbed molecule, far too high. The methods' agreement is therefore also counted without it."], "members": [{"member": "Si", "r²SCAN+rVV10": 0.56, "HSE06-D3(BJ)": 0.74, "rev-vdW-DF2": 0.65, "RPBE": 0.76, "ωB97M-V": 0.81}, {"member": "Si₀.₅Ge₀.₅", "r²SCAN+rVV10": 0.59, "HSE06-D3(BJ)": 0.78, "rev-vdW-DF2": 0.67, "RPBE": 0.73, "ωB97M-V": 0.86}, {"member": "Si₀.₇₅Ge₀.₂₅", "r²SCAN+rVV10": 0.57, "HSE06-D3(BJ)": 0.76, "rev-vdW-DF2": 0.66, "RPBE": 0.73, "ωB97M-V": 0.84}], "agreement": {"margin": 0.03, "all methods but RPBE": {"on_each_member's_sign": {"agree": 3, "disagree": 0}, "on_each_pair's_order": {"agree": 0, "disagree": 0, "too_close_to_tell": 3}}, "all methods": {"on_each_member's_sign": {"agree": 3, "disagree": 0}, "on_each_pair's_order": {"agree": 0, "disagree": 0, "too_close_to_tell": 3}}, "HSE06-D3(BJ) against r²SCAN+rVV10": {"on_each_member's_sign": {"agree": 3, "disagree": 0}, "on_each_pair's_order": {"agree": 0, "disagree": 0, "too_close_to_tell": 3}, "mean_difference": 0.187, "mean_absolute_difference_as_percent_of_the_mean_size": 32.6, "mean_absolute_difference_in_changes_between_members_as_percent_of_their_mean_size": null}, "rev-vdW-DF2 against r²SCAN+rVV10": {"on_each_member's_sign": {"agree": 3, "disagree": 0}, "on_each_pair's_order": {"agree": 0, "disagree": 0, "too_close_to_tell": 3}, "mean_difference": 0.0867, "mean_absolute_difference_as_percent_of_the_mean_size": 15.1, "mean_absolute_difference_in_changes_between_members_as_percent_of_their_mean_size": null}, "ωB97M-V against r²SCAN+rVV10": {"on_each_member's_sign": {"agree": 3, "disagree": 0}, "on_each_pair's_order": {"agree": 0, "disagree": 0, "too_close_to_tell": 3}, "mean_difference": 0.263, "mean_absolute_difference_as_percent_of_the_mean_size": 45.9, "mean_absolute_difference_in_changes_between_members_as_percent_of_their_mean_size": null}, "RPBE against r²SCAN+rVV10": {"on_each_member's_sign": {"agree": 3, "disagree": 0}, "on_each_pair's_order": {"agree": 0, "disagree": 0, "too_close_to_tell": 3}, "mean_difference": 0.167, "mean_absolute_difference_as_percent_of_the_mean_size": 29.1, "mean_absolute_difference_in_changes_between_members_as_percent_of_their_mean_size": null}}}, {"quantity": "the saddle's energy from the gas, in eV", "methods_and_checks": ["Plane-wave PAW DFT on slabs in the DFT code, with no zero-point terms. A learned potential proposed the structures, r²SCAN+rVV10 converged them, and any other method is a single point on those. This sort of step hasn't been checked against measurements. Where 17 of our saddles' energies from the gas were set against experiments, mostly for small molecules on silicon and metals, r²SCAN+rVV10 was off by 0.38 eV on average (70% of their mean size), and too low in 16. On the same structures the error was 0.30 eV (55%) in rev-vdW-DF2, 0.28 eV (51%) in RPBE. RPBE has no dispersion term, so can put a state that dispersion binds, as it does a large adsorbed molecule, far too high. The methods' agreement is therefore also counted without it."], "members": [{"member": "Si", "r²SCAN+rVV10": -0.07, "HSE06-D3(BJ)": -0.2, "rev-vdW-DF2": 0.09, "RPBE": 0.76, "ωB97M-V": 0.26}, {"member": "Si₀.₅Ge₀.₅", "r²SCAN+rVV10": -0.06, "HSE06-D3(BJ)": -0.18, "rev-vdW-DF2": 0.11, "RPBE": 0.73, "ωB97M-V": 0.29}, {"member": "Si₀.₇₅Ge₀.₂₅", "r²SCAN+rVV10": -0.07, "HSE06-D3(BJ)": -0.18, "rev-vdW-DF2": 0.1, "RPBE": 0.73, "ωB97M-V": 0.28}], "agreement": {"margin": 0.03, "all methods but RPBE": {"on_each_member's_sign": {"agree": 0, "disagree": 3}, "on_each_pair's_order": {"agree": 0, "disagree": 0, "too_close_to_tell": 3}}, "all methods": {"on_each_member's_sign": {"agree": 0, "disagree": 3}, "on_each_pair's_order": {"agree": 0, "disagree": 0, "too_close_to_tell": 3}}, "HSE06-D3(BJ) against r²SCAN+rVV10": {"on_each_member's_sign": {"agree": 3, "disagree": 0}, "on_each_pair's_order": {"agree": 0, "disagree": 0, "too_close_to_tell": 3}, "mean_difference": -0.12, "mean_absolute_difference_as_percent_of_the_mean_size": 180.0, "mean_absolute_difference_in_changes_between_members_as_percent_of_their_mean_size": null}, "rev-vdW-DF2 against r²SCAN+rVV10": {"on_each_member's_sign": {"agree": 0, "disagree": 3}, "on_each_pair's_order": {"agree": 0, "disagree": 0, "too_close_to_tell": 3}, "mean_difference": 0.167, "mean_absolute_difference_as_percent_of_the_mean_size": 250.0, "mean_absolute_difference_in_changes_between_members_as_percent_of_their_mean_size": null}, "ωB97M-V against r²SCAN+rVV10": {"on_each_member's_sign": {"agree": 0, "disagree": 3}, "on_each_pair's_order": {"agree": 0, "disagree": 0, "too_close_to_tell": 3}, "mean_difference": 0.343, "mean_absolute_difference_as_percent_of_the_mean_size": 515.0, "mean_absolute_difference_in_changes_between_members_as_percent_of_their_mean_size": null}, "RPBE against r²SCAN+rVV10": {"on_each_member's_sign": {"agree": 0, "disagree": 3}, "on_each_pair's_order": {"agree": 0, "disagree": 0, "too_close_to_tell": 3}, "mean_difference": 0.807, "mean_absolute_difference_as_percent_of_the_mean_size": 1210.0, "mean_absolute_difference_in_changes_between_members_as_percent_of_their_mean_size": null}}}, {"quantity": "the adsorption energy, in eV", "methods_and_checks": ["Plane-wave PAW DFT on slabs in the DFT code, with no zero-point terms. A learned potential proposed the structures, r²SCAN+rVV10 converged them, and any other method is a single point on those. This sort of step hasn't been checked against measurements. Where 17 of our saddles' energies from the gas were set against experiments, mostly for small molecules on silicon and metals, r²SCAN+rVV10 was off by 0.38 eV on average (70% of their mean size), and too low in 16. On the same structures the error was 0.30 eV (55%) in rev-vdW-DF2, 0.28 eV (51%) in RPBE. RPBE has no dispersion term, so can put a state that dispersion binds, as it does a large adsorbed molecule, far too high. The methods' agreement is therefore also counted without it."], "members": [{"member": "Si", "r²SCAN+rVV10": -0.63, "HSE06-D3(BJ)": -0.94, "rev-vdW-DF2": -0.56, "RPBE": 0.28, "ωB97M-V": -0.55}, {"member": "Si₀.₅Ge₀.₅", "r²SCAN+rVV10": -0.65, "HSE06-D3(BJ)": -0.95, "rev-vdW-DF2": -0.56, "RPBE": 0.28, "ωB97M-V": -0.57}, {"member": "Si₀.₇₅Ge₀.₂₅", "r²SCAN+rVV10": -0.64, "HSE06-D3(BJ)": -0.94, "rev-vdW-DF2": -0.55, "RPBE": 0.29, "ωB97M-V": -0.56}], "agreement": {"margin": 0.03, "all methods but RPBE": {"on_each_member's_sign": {"agree": 3, "disagree": 0}, "on_each_pair's_order": {"agree": 0, "disagree": 0, "too_close_to_tell": 3}}, "all methods": {"on_each_member's_sign": {"agree": 0, "disagree": 3}, "on_each_pair's_order": {"agree": 0, "disagree": 0, "too_close_to_tell": 3}}, "HSE06-D3(BJ) against r²SCAN+rVV10": {"on_each_member's_sign": {"agree": 3, "disagree": 0}, "on_each_pair's_order": {"agree": 0, "disagree": 0, "too_close_to_tell": 3}, "mean_difference": -0.303, "mean_absolute_difference_as_percent_of_the_mean_size": 47.4, "mean_absolute_difference_in_changes_between_members_as_percent_of_their_mean_size": null}, "rev-vdW-DF2 against r²SCAN+rVV10": {"on_each_member's_sign": {"agree": 3, "disagree": 0}, "on_each_pair's_order": {"agree": 0, "disagree": 0, "too_close_to_tell": 3}, "mean_difference": 0.0833, "mean_absolute_difference_as_percent_of_the_mean_size": 13.0, "mean_absolute_difference_in_changes_between_members_as_percent_of_their_mean_size": null}, "ωB97M-V against r²SCAN+rVV10": {"on_each_member's_sign": {"agree": 3, "disagree": 0}, "on_each_pair's_order": {"agree": 0, "disagree": 0, "too_close_to_tell": 3}, "mean_difference": 0.08, "mean_absolute_difference_as_percent_of_the_mean_size": 12.5, "mean_absolute_difference_in_changes_between_members_as_percent_of_their_mean_size": null}, "RPBE against r²SCAN+rVV10": {"on_each_member's_sign": {"agree": 0, "disagree": 3}, "on_each_pair's_order": {"agree": 0, "disagree": 0, "too_close_to_tell": 3}, "mean_difference": 0.923, "mean_absolute_difference_as_percent_of_the_mean_size": 144.3, "mean_absolute_difference_in_changes_between_members_as_percent_of_their_mean_size": null}}}, {"quantity": "the reaction energy, in eV", "methods_and_checks": ["Plane-wave PAW DFT on slabs in the DFT code, with no zero-point terms. A learned potential proposed the structures, r²SCAN+rVV10 converged them, and any other method is a single point on those. This sort of step hasn't been checked against measurements. Where 17 of our saddles' energies from the gas were set against experiments, mostly for small molecules on silicon and metals, r²SCAN+rVV10 was off by 0.38 eV on average (70% of their mean size), and too low in 16. On the same structures the error was 0.30 eV (55%) in rev-vdW-DF2, 0.28 eV (51%) in RPBE. RPBE has no dispersion term, so can put a state that dispersion binds, as it does a large adsorbed molecule, far too high. The methods' agreement is therefore also counted without it."], "members": [{"member": "Si", "r²SCAN+rVV10": -2.03, "HSE06-D3(BJ)": -2.18, "rev-vdW-DF2": -1.74, "RPBE": -1.07, "ωB97M-V": -1.83}, {"member": "Si₀.₅Ge₀.₅", "r²SCAN+rVV10": -2.03, "HSE06-D3(BJ)": -2.18, "rev-vdW-DF2": -1.72, "RPBE": -1.18, "ωB97M-V": -1.8}, {"member": "Si₀.₇₅Ge₀.₂₅", "r²SCAN+rVV10": -2.02, "HSE06-D3(BJ)": -2.17, "rev-vdW-DF2": -1.72, "RPBE": -1.18, "ωB97M-V": -1.79}], "agreement": {"margin": 0.03, "all methods but RPBE": {"on_each_member's_sign": {"agree": 3, "disagree": 0}, "on_each_pair's_order": {"agree": 0, "disagree": 0, "too_close_to_tell": 3}}, "all methods": {"on_each_member's_sign": {"agree": 3, "disagree": 0}, "on_each_pair's_order": {"agree": 0, "disagree": 1, "too_close_to_tell": 2}}, "HSE06-D3(BJ) against r²SCAN+rVV10": {"on_each_member's_sign": {"agree": 3, "disagree": 0}, "on_each_pair's_order": {"agree": 0, "disagree": 0, "too_close_to_tell": 3}, "mean_difference": -0.15, "mean_absolute_difference_as_percent_of_the_mean_size": 7.4, "mean_absolute_difference_in_changes_between_members_as_percent_of_their_mean_size": null}, "rev-vdW-DF2 against r²SCAN+rVV10": {"on_each_member's_sign": {"agree": 3, "disagree": 0}, "on_each_pair's_order": {"agree": 0, "disagree": 0, "too_close_to_tell": 3}, "mean_difference": 0.3, "mean_absolute_difference_as_percent_of_the_mean_size": 14.8, "mean_absolute_difference_in_changes_between_members_as_percent_of_their_mean_size": null}, "ωB97M-V against r²SCAN+rVV10": {"on_each_member's_sign": {"agree": 3, "disagree": 0}, "on_each_pair's_order": {"agree": 0, "disagree": 0, "too_close_to_tell": 3}, "mean_difference": 0.22, "mean_absolute_difference_as_percent_of_the_mean_size": 10.9, "mean_absolute_difference_in_changes_between_members_as_percent_of_their_mean_size": null}, "RPBE against r²SCAN+rVV10": {"on_each_member's_sign": {"agree": 3, "disagree": 0}, "on_each_pair's_order": {"agree": 0, "disagree": 0, "too_close_to_tell": 3}, "mean_difference": 0.883, "mean_absolute_difference_as_percent_of_the_mean_size": 43.6, "mean_absolute_difference_in_changes_between_members_as_percent_of_their_mean_size": null}}}]}